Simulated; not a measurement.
{"formula": "Gd2Co2Hg", "space_group": "Cmmm", "property": "orbital make-up of the electronic states", "method": {"name": "r²SCAN, with Löwdin's projections of the states", "program": "our DFT code", "known_error": "In our tests on 61 crystals, our DFT code and VASP agreed within 0.05 eV on a centre and 1 point on a share nine times in ten, but another choice of orbitals often changes a share by 10 to 60% of itself, and typically moves a centre by 0.1 eV, or by 0.3 for an early metal's d and 0.7 for a metal's p."}, "notes": ["Our DFT code projects the states on free atoms' orbitals, made orthogonal by Löwdin's method, and our own script averages over energy, so counts and shares are approximate.", "A shell's centre is the mean energy of the middle 80% of its filled states, over all its element's atoms, and its marks are the means around their 10% and 90% points. Its count includes its share of the bonds, so a formally empty shell has one too.", "r²SCAN puts Gd's filled 4f states about 3 eV too high, and its empty ones too low.", "Energies are from the Fermi level, and states are counted down to −12 eV, or −17 for Gd 5d and Hg 5d. A shell may have gaps between its marks, so its centre is a mean and needn't be a level. Weight in a distant band can pull a mark far out, and the centre too.", "Densities of states are of both spins, and are converged to about 5%, except beside narrow peaks and in dips. Those at the Fermi level are averaged over about 0.1 eV, so beside a steep edge they take in its tail.", "The rest of the states lies in shells that aren't named, such as most elements' outer s, or in no orbital, as between the atoms. Most metals' empty p shells aren't projected on, so their neighbours' counts and shares take in part of that weight.", "The d shell of Gd is wide enough to take in part of the neighbours' states, so its weight in the filled states and at the Fermi level can be too high.", "These states are calculated without spin–orbit coupling, which would split Gd 4f and Hg 5d.", "The remaining notes are on the crystal's structure and ground state.", "r²SCAN puts the magnetic metals Cr, Fe and Co too low in energy beside many of their compounds, so one that has been made can seem unstable, most of all where that element is among its competing phases.", "r²SCAN can give a metal moments that are too large, or that the real one lacks, and can choose the wrong order."], "structure": {"cell": {"a": 3.836, "b": 13.793, "c": 3.963}, "sites": [["Gd", "4i", 0, 0.1346, 0], ["Co", "4j", 0, 0.2907, 0.5], ["Hg", "2c", 0.5, 0, 0.5]], "relaxed_in": "r²SCAN", "starting_structure": "a calculated one, made by putting other elements into a structure from the Materials Project or the Crystallography Open Database and relaxing it with the learned potential PET-OMat"}, "values": {"filled_shells": {"Gd 5d": {"electrons_per_atom": 2.4, "centre_eV": -2.13, "lower_mark_eV": -5.1, "upper_mark_eV": -0.4}, "Gd 4f": {"electrons_per_atom": 7.0, "centre_eV": -5.34, "lower_mark_eV": -5.4, "upper_mark_eV": -5.3}, "Co 3d": {"electrons_per_atom": 7.8, "centre_eV": -2.32, "lower_mark_eV": -3.8, "upper_mark_eV": -0.9}, "Hg 5d": {"electrons_per_atom": 9.9, "centre_eV": -7.57, "lower_mark_eV": -7.7, "upper_mark_eV": -7.4}}, "states_at_the_fermi_level_per_eV_per_atom": 0.69, "mean_states_per_eV_per_atom_in_ranges_from_the_fermi_level": {"−1.5 to 0 eV": 0.86, "−0.3 to 0 eV": 0.73, "0 to 0.3 eV": 0.6, "0 to 1.5 eV": 0.95}, "shares_at_the_fermi_level_percent": {"Co 3d": 36, "Gd 5d": 36, "Gd 4f": 2, "Hg 5d": 1, "the rest": 26}, "states_at_the_fermi_level_per_eV_per_atom_of_its_element": {"Gd 5d": 0.61, "Gd 4f": 0.027, "Co 3d": 0.63, "Hg 5d": 0.022}}, "ground_state": {"method": "r²SCAN", "program": "our DFT code", "energy_above_hull_meV_per_atom": 14, "magnetic_order": "ferrimagnetic"}, "notes_on_the_results": {"notes": ["Within 1.5 eV of the Fermi level the density of states, per eV and atom and averaged over about 0.1 eV, is highest (1.48) at the upper end of that range. Within 1.5 eV of the Fermi level it is lowest (0.59) at +0.15 eV."]}, "run_times": {"this_property": ["Our DFT code, r²SCAN single point with density of states (5 atoms, 900 k-points, 5,508-point k-mesh for the density of states, spin-polarised): 1.9 min on 16 vCPUs (Intel Xeon)."]}}